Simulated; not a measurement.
{"formula": "Zr6MnAs2", "space_group": "P-62m", "property": "magnetic moments under pressure", "method": {"name": "r²SCAN, from cells of slightly less and more volume with the shape and atoms relaxed, at 0 K", "program": "dft", "known_error": "In our tests of r²SCAN on three strongly magnetic metals, the net moment's fall with pressure was within 12% of the measured one in two of them, but three times too small in YFe₂, and in 29 crystals whose d ln m/d ln V was 1 or more, another meta-GGA found no magnetic order in half, and typically differed by a factor of two in the rest."}, "notes": ["The remaining notes are on the crystal's structure and ground state.", "r²SCAN can give a metal moments that are too large, or that the real one lacks, and can choose the wrong order."], "values": {"log_moment_slope_with_log_volume": 1.81, "hydrostatic_bulk_modulus_GPa": 113}, "structure": {"cell": {"a": 7.456, "c": 3.715}, "sites": [["Zr", "3f", 0.414, 0, 0], ["Zr", "3g", 0.7506, 0, 0.5], ["Mn", "1a", 0, 0, 0], ["As", "2d", "1/3", "2/3", 0.5]], "relaxed_in": "r²SCAN", "starting_structure": "a calculated one from the Open Quantum Materials Database"}, "ground_state": {"method": "r²SCAN", "program": "dft", "energy_above_hull_meV_per_atom": 50, "magnetic_order": "antiferromagnetic"}, "notes_on_the_results": {"notes": ["With 2% less and more volume (steps of 0.02 in ln V), and the shape and atoms relaxed, in the same magnetic order, the pressure changes by +2.34 and −2.17 GPa, which is a bulk modulus of 113 GPa. Each 1% of volume changes a by 0.24% and c by 0.52%.", "The integral of the spin density's size, which is 0.46 μB per atom, changes by −3.79% when squeezed and by +3.46% when stretched, so d ln m/d ln V is 1.81."]}, "run_times": {"this_property": ["r²SCAN relaxation in a fixed cell, 8 runs (18 atoms, 264 k-points, spin-polarised): from 97 s (2 steps) to 2.9 min (3 steps) on 16 vCPUs, summing to 17 min."]}}